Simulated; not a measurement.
{"formula": "PbPuV2O8", "space_group": "C2/m", "property": "effective masses", "method": {"name": "r²SCAN without spin–orbit coupling or phonons, as the bare bands' conductivity masses, averaged over each edge's carriers at 300 K", "program": "The DFT code and BoltzTraP2 26.3.1"}, "notes": ["A carrier's mass is the harmonic mean over directions.", "The distance to the next band is the least at one k-point, among the states within 0.1 eV of the edge.", "A density-of-states mass is that of one band with both spins which would hold as many carriers.", "The moments are held in their order, which a real crystal may have lost at 300 K. Another order, even of nearly the same energy, can halve or double a heavy mass.", "Values are capped at 50 mₑ. A heavier mass is only rough, and the interpolation's noise can make it far too light.", "In reality an actinide's 5f bands are much changed by spin–orbit coupling and by correlation, which are left out, so the figures for any edge that is made of them are only a rough guide.", "Coordinates of k are in the reciprocal axes of the conventional cell.", "The remaining notes are on the crystal's structure and ground state.", "A partly filled 5f shell has several states in r²SCAN, and a calculation can end in one that is up to 0.1 eV per atom above the lowest, with another gap and another ranking of the magnetic orders.", "r²SCAN puts the filled 5f levels of plutonium too high and the empty ones too low, so the real gap may be much wider than r²SCAN's, as it was by 1.5 to 2 eV in our tests of three dioxides.", "r²SCAN can choose the wrong magnetic order, or give one to a crystal that really has none."], "caution": "Some of these results are doubtful; see the notes after them.", "values": {"electron_mass_mₑ": 41, "electron_masses_by_direction_mₑ": {"at 2° from a": 32, "along b": 39, "at 2° from the normal to the ab plane": "over 50"}, "electron_density_of_states_mass_mₑ": 16, "effective_density_of_conduction_states_at_300_K_per_cm3": 1.7e+21, "conduction_bottom_at": "Γ", "distance_to_the_next_conduction_band_of_its_spin_eV": 0.3, "distance_to_the_conduction_bottom_of_the_other_spin_eV": 0.94, "hole_mass_mₑ": 4.1, "hole_masses_by_direction_mₑ": {"at 2° from the normal to the ab plane": 1.6, "at 2° from a": 11, "along b": 35}, "hole_density_of_states_mass_mₑ": 7.6, "effective_density_of_valence_states_at_300_K_per_cm3": 5.3e+20, "valence_top_at": "zone-boundary point k = (0.5, 0.5, 0.5)", "distance_to_the_next_valence_band_of_its_spin_eV": 0.18, "distance_to_the_valence_top_of_the_other_spin_eV": 0.88}, "structure": {"cell": {"a": 8.769, "b": 5.844, "c": 7.648, "beta": 89.98}, "sites": [["Pb", "2a", 0, 0, 0], ["Pu", "2c", 0, 0, 0.5], ["V", "4i", 0.3692, 0, 0.2605], ["O", "4i", 0.243, 0, 0.43], ["O", "4i", 0.2823, 0, 0.0698], ["O", "8j", 0.022, 0.2493, 0.7221]], "relaxed_in": "r²SCAN", "starting_structure": "a calculated one from the Alexandria database"}, "ground_state": {"method": "r²SCAN", "program": "dft", "energy_above_hull_meV_per_atom": 27, "magnetic_order": "ferromagnetic", "kind_of_order_is_decided_in_this_method": false}, "notes_on_the_results": {"notes": ["Electrons, whose edge lies at Γ: 31.7 mₑ at 2° from a, 38.9 along b and 64 at 2° from the normal to the ab plane, with a harmonic mean of 41.1. Their density-of-states mass, that of one band with both spins which would hold as many carriers as all their valleys do, is 16.4 mₑ. At the edge's own wavevector, the next band of its spin lies 0.32 eV higher. Among the states within 0.1 eV of the edge, that vertical distance falls to about 0.30 eV. The other spin's edge lies about 0.94 eV higher.", "HSE06 puts the valence top at zone-boundary point k = (0, 0, 0.5), so the holes' masses may differ from these.", "The gap of these bands, 1.16 eV, is well under HSE06's, 2.81, so their edges may be other states than the real ones, or have other shapes.", "The remaining notes are on the crystal's structure and ground state.", "Another structure of this formula, one built by analogy with a form of PbThV₂O₈, in space group I-4m2, lies 13 meV per atom below the crystal.", "The ground state's moments on plutonium are the spins alone, without the orbital moments that spin–orbit coupling brings. The real moments on plutonium, and their order, may be quite different, or they may vanish.", "The magnetic order is undecided, since the lowest states are too close to rank with confidence."], "on_the_method": {"known_error": "We have no test on magnets or on bands as narrow as its electrons' and holes', whose masses depend strongly on the functional, and whose real carriers often hop as small polarons."}}, "run_times": {"this_property": ["r²SCAN single point with band energies, 6 runs (12 atoms, 256 k-points, spin-polarised): from 19 s (bands at 1 k-point) to 73 s (bands at 82 k-points) on 16 vCPUs, summing to 5.7 min.", "BoltzTraP2, band interpolation and Boltzmann transport (12 atoms, 6 bands, 522 irreducible k-points): 7 s on 4 vCPUs (AMD EPYC).", "Together these used 91 vCPU-minutes."]}}